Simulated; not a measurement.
{"formula": "SrCu4TiO(PO4)4", "space_group": "P42_12", "property": "band gap", "method": {"name": "HSE06, without phonons or spin–orbit coupling", "program": "dft", "known_error": "In our tests on nine magnetic oxides of copper, HSE06's gap was always wider than the measured one, by 1.4 eV on average."}, "notes": ["Excitations within a partly filled d shell can absorb light far below this gap.", "The remaining notes are on the crystal's structure and ground state.", "r²SCAN can choose the wrong magnetic order, or give one to a crystal that really has none."], "structure": {"cell": {"a": 9.519, "c": 7.025}, "sites": [["Sr", "2a", 0, 0, 0], ["Cu", "8g", 0.0196, 0.2675, 0.3993], ["Ti", "2c", 0, 0.5, 0.9863], ["P", "8g", 0.1837, 0.7266, 0.744], ["O", "2c", 0, 0.5, 0.2285], ["O", "8g", 0.0956, 0.673, 0.9109], ["O", "8g", 0.1146, 0.8455, 0.2644], ["O", "8g", 0.1312, 0.6573, 0.5543], ["O", "8g", 0.1612, 0.1865, 0.2339]], "relaxed_in": "r²SCAN", "starting_structure": "a measured one from the Crystallography Open Database"}, "values": {"band_gap_eV": 4.24, "gap_type": "indirect", "valence_top_at": "X", "conduction_bottom_at": "R", "least_direct_gap_eV": 4.27, "least_direct_gap_at": "X", "sizes_of_the_largest_moments_within_atomic_spheres_μB": {"Cu": 0.77}}, "ground_state": {"method": "r²SCAN", "program": "dft", "energy_above_hull_meV_per_atom": 0, "band_gap_eV": 1.84, "magnetic_order": "antiferromagnetic"}, "run_times": {"this_property": ["HSE06 single point with band energies (54 atoms, 8 k-points, bands at 4 k-points, spin-polarised): 1.8 min on 32 vCPUs (AMD EPYC)."]}}